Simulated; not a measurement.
{"formula": "Ba2SeS6", "space_group": "P-1", "property": "electric field gradients and quadrupole couplings", "method": {"name": "r²SCAN+rVV10", "program": "dft", "known_error": "In our tests on 74 crystals, 83 quadrupole couplings of various elements lay typically 10% from the measured ones, and within 25% four times in five, though small ones can be far off."}, "notes": ["The gradients are for atoms at rest. Vzz is the tensor's principal value of largest size. A coupling is the size of eQVzz/h, for the isotope's tabulated quadrupole moment Q (Stone, IAEA, INDC(NDS)-0833, 2021). A site's number counts its element's sites in the structure's order.", "The remaining notes are on the crystal's structure and ground state.", "The gap in r²SCAN+rVV10 is typically 20 to 30% too narrow, by our tests."], "structure": {"cell": {"a": 6.223, "b": 8.821, "c": 9.433, "alpha": 76.45, "beta": 87.3, "gamma": 80.09}, "sites": [["Ba", "2i", 0.2417, 0.2675, 0.0416], ["Ba", "2i", 0.2467, 0.7614, 0.5651], ["Se", "2i", 0.3657, 0.8537, 0.1842], ["S", "2i", 0.0192, 0.5, 0.2444], ["S", "2i", 0.1949, 0.8667, 0.9771], ["S", "2i", 0.2428, 0.2635, 0.5337], ["S", "2i", 0.2654, 0.1131, 0.3908], ["S", "2i", 0.2657, 0.4841, 0.3862], ["S", "2i", 0.2954, 0.6598, 0.905]], "relaxed_in": "r²SCAN+rVV10", "starting_structure": "a calculated one from the Alexandria database"}, "values": {"sites": {"Ba1": {"Vzz_1e21_V_per_m2": 5.26, "asymmetry": 0.35, "isotope": "137Ba", "quadrupole_coupling_size_MHz": 30.0, "highest_NQR_line_MHz": 15.3}, "Ba2": {"Vzz_1e21_V_per_m2": -6.57, "asymmetry": 0.48, "isotope": "137Ba", "quadrupole_coupling_size_MHz": 37.5, "highest_NQR_line_MHz": 19.5}, "Se": {"Vzz_1e21_V_per_m2": 62.2, "asymmetry": 0.18}, "S1": {"Vzz_1e21_V_per_m2": 29.0, "asymmetry": 0.09, "Vzz_axis": "towards a neighbouring S", "isotope": "33S", "quadrupole_coupling_size_MHz": 48.6, "highest_NQR_line_MHz": 24.3}, "S2": {"Vzz_1e21_V_per_m2": -27.2, "asymmetry": 0.53, "Vzz_axis": "at 89° to its shortest bond (to S)", "isotope": "33S", "quadrupole_coupling_size_MHz": 45.7, "highest_NQR_line_MHz": 23.9}, "S3": {"Vzz_1e21_V_per_m2": -25.1, "asymmetry": 0.56, "Vzz_axis": "at 89° to its shortest bond (to S)", "isotope": "33S", "quadrupole_coupling_size_MHz": 42.1, "highest_NQR_line_MHz": 22.1}, "S4": {"Vzz_1e21_V_per_m2": 26.2, "asymmetry": 0.08, "Vzz_axis": "towards a neighbouring S", "isotope": "33S", "quadrupole_coupling_size_MHz": 44.0, "highest_NQR_line_MHz": 22.0}, "S5": {"Vzz_1e21_V_per_m2": -26.7, "asymmetry": 0.52, "Vzz_axis": "at 89° to its shortest bond (to S)", "isotope": "33S", "quadrupole_coupling_size_MHz": 44.8, "highest_NQR_line_MHz": 23.4}, "S6": {"Vzz_1e21_V_per_m2": 25.2, "asymmetry": 0.13, "Vzz_axis": "towards a neighbouring S", "isotope": "33S", "quadrupole_coupling_size_MHz": 42.3, "highest_NQR_line_MHz": 21.2}}}, "ground_state": {"method": "r²SCAN+rVV10", "program": "dft", "energy_above_hull_meV_per_atom": 109, "magnetic_order": "none"}, "notes_on_the_results": {"notes": ["By Löwdin's projections, S1's p orbital along the axis of Vzz holds 0.99 electrons, and the two across it 1.75 each on average; S2's p orbital along the axis of Vzz holds 1.82 electrons, and the two across it 1.17 each on average; S5's p orbital along the axis of Vzz holds 1.81 electrons, and the two across it 1.15 each on average. These counts move charge from anions to cations, so they compare only between sites with like neighbours, and to about 0.03 electron. In our tests such counts followed large changes of a gradient, but not always those of about 10%."]}, "run_times": {"this_property": ["r²SCAN+rVV10 single point with electric field gradients (18 atoms, 90 k-points): 19 s on 16 vCPUs (AMD EPYC).", "r²SCAN+rVV10 single point (18 atoms, 90 k-points): 25 s on 16 vCPUs (AMD EPYC).", "Together these used 12 vCPU-minutes."]}}